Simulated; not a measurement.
{"formula": "CuIr2Te4", "space_group": "Fd-3m", "property": "Mössbauer parameters", "of": {"nucleus": "193Ir"}, "method": {"name": "r²SCAN", "program": "dft", "known_error": "These runs use's own PAW data, which differ from the ground state's."}, "notes": ["Spin–orbit coupling is left out, which can move the gradients at and beside Ir and Te. In our tests it moved some heavy elements' by next to nothing, and Bi's in Bi₂Se₃ by over half."], "caution": "The crystal's structure or ground state is in some doubt; see the notes after the results.", "structure": {"origin_choice": 2, "cell": {"a": 11.063}, "sites": [["Cu", "8a", 0.125, 0.125, 0.125], ["Ir", "16d", 0.5, 0.5, 0.5], ["Te", "32e", 0.2602, 0.2602, 0.2602]], "relaxed_in": "r²SCAN", "starting_structure": "a calculated one from the Open Quantum Materials Database"}, "values": {"sites": {"Ir": {"isomer_shift_mm_per_s": -0.4, "quadrupole_splitting_mm_per_s": -1.52, "Vzz_1e21_V_per_m2": -9.88, "asymmetry": 0, "Vzz_axis": "along ⟨111⟩"}}}, "ground_state": {"method": "r²SCAN", "program": "dft", "energy_above_hull_meV_per_atom": 7, "magnetic_order": "none"}, "notes_on_the_results": {"notes": ["The parameters are for atoms at rest. Velocities are for the γ ray of 73 keV. The splitting has the sign of eQVzz, for the ground level's tabulated quadrupole moment Q of +751 mb (Stone, IAEA, INDC(NDS)-0833, 2021).", "By Löwdin's projections in the DFT code, Ir's d orbitals hold 8.13 electrons, and dxy + dx²−y² − (dxz + dyz)/2 − dz² is −0.09, with z along the axis of Vzz. These counts move charge from anions to cations, so they compare only between sites with like neighbours, and to about 0.03 electron. A positive imbalance makes Vzz more positive, but uneven p orbitals, which aren't counted, often outweigh it.", "The isomer shift is against Ir metal, from the density at the nucleus by a straight line that is fitted to the measured shifts of 7 sites. So few sites make the known error itself unsure, and five of them are complex ions, which we calculated in salts of our own choice.", "The remaining notes are on the crystal's structure and ground state.", "Spin–orbit coupling takes the ground state's density of states at the Fermi level from 0.59 to 0.34 per eV per atom. So large a change may come from a sharp peak, and is then unreliable."]}, "run_times": {"this_property": ["r²SCAN single point with electric field gradients (14 atoms, 8×8×8 k-mesh): 1.9 min on 4 vCPUs (Intel Xeon).", "r²SCAN single point with electric field gradients on a coarser k-mesh as a check (14 atoms, 7×7×7 k-mesh): 32 s on 4 vCPUs (Intel Xeon).", "r²SCAN single point (14 atoms, 7×7×7 k-mesh): 28 s on 4 vCPUs (AMD EPYC).", "Together these used 12 vCPU-minutes."]}}